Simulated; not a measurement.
{"formula": "CoMnS2", "space_group": "P-4m2", "property": "lattice thermal conductivity", "of": {"temperature_K": 300}, "method": {"name": "harmonic phonons by finite displacements in r²SCAN+rVV10", "program": "Our DFT code for the forces and phonopy 4.13 for the interpolation, with our own scripts for the force constants and sums", "known_error": "In our tests of r²SCAN, 11 of 136 crystals with a measured structure had an imaginary mode, and in 7 crystals whose lowest mode was at 20i to 73i cm⁻¹, VASP's lay within 9 cm⁻¹ of it."}, "notes": ["The electrons are smeared by 0.15 eV, which weakens any anomaly that comes from the Fermi surface.", "The k-points can move a metal's low modes far: in our tests a denser mesh raised one by half in one metal, and made a large imaginary one real in another.", "The remaining notes are on the crystal's structure and ground state.", "Without a U, r²SCAN+rVV10 can turn an insulating sulfide or selenide with moments into a metal, as r²SCAN did GaV₄S₈ in our tests, though most such metals had no gap in HSE06 either.", "r²SCAN+rVV10 can give a metal moments that are too large, or that the real one lacks, and can choose the wrong order."], "caution": "Some of these results are doubtful; see the notes after them.", "values": {"conductivity_W_per_m_K": null}, "structure": {"cell": {"a": 3.972, "c": 4.786}, "sites": [["Co", "1a", 0, 0, 0], ["Mn", "1b", 0.5, 0.5, 0], ["S", "2g", 0, 0.5, 0.2565]], "relaxed_in": "r²SCAN+rVV10", "starting_structure": "a calculated one from the Alexandria database"}, "ground_state": {"method": "r²SCAN+rVV10", "program": "our DFT code", "energy_above_hull_meV_per_atom": 160, "magnetic_order": "ferrimagnetic"}, "notes_on_the_results": {"notes": ["No conductivity was calculated, since the Boltzmann equation needs every phonon to be real.", "There are imaginary modes at 1 of the 6 wavevectors that were calculated. The lowest calculated mode is 29i cm⁻¹ at M. It has 73% of its kinetic energy on Mn and 27% on S. Mn moves furthest. So in r²SCAN the crystal would distort at 0 K, but that functional can invent such a mode in a magnetic metal. In our test it gave a stable ferromagnet (hcp Co) a mode of about 250i cm⁻¹ in two codes, where PBEsol has a real one at 266 cm⁻¹.", "The remaining notes are on the crystal's structure and ground state.", "The crystal's relaxation moved far from the starting structure.", "Learned potentials relaxed some other structures of this formula and put them higher, and DFT didn't calculate them, so one may still be lower."]}, "run_times": {"this_property": ["Our DFT code, r²SCAN+rVV10 single point (4 atoms, 2,000 k-points, spin-polarised): 48 s on 4 vCPUs (AMD EPYC).", "Our DFT code, r²SCAN+rVV10 single point, 26 runs (spin-polarised): from 24 s (4 atoms, 3,920 k-points) to 2.3 min (8 atoms, 1,960 k-points) on 16 vCPUs, summing to 32 min.", "phonopy, phonon spectrum and thermal properties from given force constants (4 atoms): 1 s on 4 vCPUs (AMD EPYC).", "phonopy, phonon density of states from given force constants (4 atoms): 1 s on 4 vCPUs (AMD EPYC).", "Together these used 8.5 vCPU-hours."]}}